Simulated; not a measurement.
{"material": "amorphous SiO₂/largely crystalline HfO₂ with an oxide layer of 75% Bi and 25% La", "family": "dipole layers between amorphous silica and largely crystalline hafnia", "design": {"dopant": "La", "codopant": "Bi", "share": 75}, "added_cations_1e14_per_cm2": {"Bi": 5.44, "La": 1.81}, "method": "Learned potentials made this structure. NEP89 quenched the two films, and PET-MAD relaxed them, and then, with every mass set to 25 u, melted the middle of the stack at 5000 K, held it at 3200 K for 4.5 ps, cooled it to 1400 K in 9 ps and then to 100 K, and relaxed it. r²SCAN at 500 eV (PAW, Γ point, dipole correction) then relaxed it for up to 12 steps, towards 0.12 eV/Å. Atoms tagged 0 stayed where the potentials put them, and those tagged 2 moved as one body. The undoped stacks' and crystalline oxides' values were calculated beforehand in the DFT code, with the same PAW files. A threshold shift is the vacuum step of a blank, which is the same stack with a layer of HfO₂, less this stack's.", "check_against_measurements": "This method missed its check: for six elements, differences between mean shifts were 0.32 V off, where 0.25 was allowed and predicting no change gives 0.44. That supports a large change's direction, and not its size. The other quantities are unchecked. No measured shift was compared for Bi.", "limits": "There is no silicon channel, gate metal or fixed charge, and the layer was put at the interface by hand. The potentials have no explicit long-range electrostatics. PET-MAD's energies favour large dipoles more than r²SCAN's do, so it probably exaggerates differences between layers. The slab's free faces can set its gap. The melt's height is fixed by an assumed volume for each oxide, which the added thickness mostly repeats.", "note": "This is one small glass. Its step scatters from glass to glass by 0.6 to 1.2 V, depending on the layer, so only the mean of many is a prediction. A state's shares are as the DFT code divides it among the atoms, and another division would give other shares.", "zero_of_the_shifts": "The blank only adds HfO₂ to HfO₂, which should shift nothing, yet its vacuum step lies 0.26 ± 0.05 V from that of the stack with no layer, for an unknown cause. So the zero of these shifts is unsure by about that much, and those from the blank were mostly more negative than the measured ones.", "threshold_shift_of_all_cells_V": {"mean": -0.705, "standard_error": 0.06, "cells": 126, "mean_from_the_stack_with_no_layer": -0.448}, "r2SCAN": {"vacuum_step_hafnia_less_silica_eV": -0.481, "slab_gap_eV": 4.005, "highest_filled_state_shares": {"O": 0.95, "Si": 0.0, "Hf": 0.04, "Bi": 0.01, "La": 0.0}, "lowest_empty_state_shares": {"O": 0.45, "Si": 0.02, "Hf": 0.04, "Bi": 0.48, "La": 0.01}, "threshold_shift_V": -0.487, "largest_force_left_eV_per_angstrom": 0.081, "dopants": {"Bi": {"effective_coordination_number": 3.82, "oxygen_bond_angstrom": 2.195, "share_of_its_oxygens_on_Si": 0.32, "share_of_its_oxygens_on_Hf": 0.58}, "La": {"effective_coordination_number": 4.92, "oxygen_bond_angstrom": 2.376, "share_of_its_oxygens_on_Si": 0.55, "share_of_its_oxygens_on_Hf": 0.45}}, "Si_O_Si_bridges": 43, "oxygens_on_one_Si": 10, "O_O_bonds": 0}, "structure_from_the_learned_potentials": {"cell_angstrom": [10.5, 10.5, 30.0], "elements": "O O O Si O O Si O O Si Si Si O O Si Si O Si O Si O Si Si Si O O Si O Si O O O Si Si O O Si O O Si O O Si O O O O O O O O O O Si O Si Si O O Si O O O O O O O O Si O O O O Hf Hf O O O O O O O O Hf Hf O O Hf O O O Hf O O O O Hf Hf O O O O Hf O Hf O O O Hf O Hf Hf O O O O O Hf Hf Hf O O O Hf Hf O O Hf O Hf O O O Hf O Hf O O O O Hf O Hf O Bi O O O La Bi O Bi O O La O O Bi Bi O O Bi O O", "tags": "01101111001111000100001000001101110101111011110100001100111001111000101021211221222121121211111111222211122221221211122112212211122222112112221111111111111111111111", "positions_angstrom": [[9.99, 1.163, 5.499], [6.854, 0.701, 11.261], [8.052, 6.3, 15.297], [6.334, 0.602, 7.289], [10.488, 8.409, 9.415], [7.341, 6.807, 12.703], [9.098, 3.805, 11.4], [0.788, 9.36, 11.717], [8.33, 4.993, 7.991], [7.31, 4.896, 9.255], [10.184, 1.923, 9.399], [4.492, 8.607, 10.119], [8.609, 1.644, 9.443], [1.144, 4.369, 13.067], [10.016, 8.405, 7.879], [2.273, 7.023, 7.109], [2.165, 5.665, 6.211], [6.397, 6.484, 11.441], [5.89, 4.426, 8.575], [10.462, 2.546, 6.288], [2.137, 4.033, 8.28], [7.879, 7.685, 6.065], [4.57, 3.928, 11.375], [8.198, 4.75, 6.374], [9.816, 9.944, 7.378], [5.176, 10.099, 6.737], [4.969, 8.501, 6.959], [7.59, 0.715, 6.27], [9.041, 2.313, 14.179], [7.158, 6.32, 10.006], [8.616, 7.689, 7.503], [9.612, 5.292, 11.779], [0.728, 5.469, 11.975], [10.451, 9.686, 10.391], [2.608, 6.528, 8.634], [5.712, 5.029, 11.734], [9.007, 10.452, 6.053], [1.227, 6.946, 12.402], [3.709, 4.685, 10.253], [7.783, 0.404, 9.994], [4.834, 0.825, 12.914], [3.49, 7.952, 6.514], [2.043, 8.314, 12.015], [8.844, 9.849, 10.637], [10.331, 3.031, 10.584], [5.471, 7.008, 14.586], [8.546, 9.016, 5.302], [7.846, 3.887, 10.388], [6.987, 0.029, 8.654], [0.841, 7.789, 7.158], [8.214, 6.169, 5.532], [1.482, 3.083, 5.927], [2.963, 8.262, 10.639], [7.046, 7.079, 14.33], [6.249, 7.796, 6.221], [5.566, 3.624, 7.176], [2.43, 5.137, 9.424], [7.311, 8.736, 14.456], [0.523, 0.599, 9.834], [2.477, 4.132, 6.695], [10.492, 2.224, 7.871], [8.084, 0.991, 14.394], [5.415, 7.773, 11.182], [4.624, 10.225, 10.435], [4.997, 2.446, 10.769], [5.664, 2.043, 7.489], [4.088, 3.887, 6.548], [4.992, 8.235, 8.547], [5.249, 0.941, 11.348], [6.736, 4.058, 6.128], [1.239, 5.284, 10.454], [9.41, 3.754, 5.944], [3.537, 0.43, 22.684], [8.965, 0.461, 20.518], [2.124, 5.686, 23.169], [0.832, 6.048, 17.103], [2.384, 9.14, 21.055], [8.745, 2.188, 24.649], [8.747, 9.184, 24.65], [2.397, 5.701, 20.974], [1.009, 0.437, 22.884], [6.26, 3.938, 22.884], [0.687, 9.188, 24.696], [6.322, 5.768, 19.501], [10.041, 0.436, 24.276], [2.383, 3.966, 19.071], [1.234, 9.442, 17.324], [2.125, 9.186, 23.17], [4.916, 5.704, 20.96], [8.746, 5.688, 24.651], [10.278, 9.296, 15.229], [9.053, 3.955, 20.462], [4.945, 9.181, 20.896], [5.156, 4.179, 18.975], [7.65, 5.686, 21.056], [7.635, 2.271, 20.825], [3.74, 7.411, 20.582], [3.299, 0.129, 17.251], [8.788, 7.431, 22.692], [3.495, 9.184, 24.642], [8.789, 0.432, 22.693], [0.686, 2.187, 24.697], [1.056, 9.129, 19.435], [5.145, 7.402, 19.037], [1.142, 5.748, 19.164], [6.261, 0.439, 22.884], [3.535, 3.934, 22.686], [1.007, 3.936, 22.881], [4.788, 7.436, 24.271], [10.176, 5.651, 20.658], [7.377, 9.188, 23.177], [2.123, 2.188, 23.169], [4.662, 0.768, 15.937], [5.934, 2.187, 24.698], [7.632, 7.44, 19.064], [7.604, 9.146, 21.056], [10.166, 2.214, 20.709], [4.788, 0.436, 24.27], [10.041, 3.936, 24.275], [1.194, 2.251, 19.286], [2.407, 2.206, 21.008], [1.01, 7.436, 22.883], [6.262, 7.438, 22.886], [3.769, 3.972, 20.537], [4.788, 3.936, 24.27], [5.935, 5.686, 24.698], [7.794, 4.347, 18.819], [3.814, 0.374, 20.616], [7.6, 0.188, 19.022], [7.375, 2.188, 23.176], [3.493, 2.185, 24.64], [3.495, 5.688, 24.641], [0.688, 5.685, 24.696], [10.04, 7.436, 24.275], [2.405, 0.372, 19.21], [9.021, 7.442, 20.57], [3.537, 7.432, 22.685], [4.84, 10.472, 18.663], [10.103, 9.246, 20.855], [8.786, 3.935, 22.693], [7.376, 5.687, 23.178], [5.935, 9.189, 24.697], [6.343, 9.097, 19.422], [2.378, 7.475, 19.079], [6.38, 2.279, 18.958], [3.791, 3.577, 12.725], [0.039, 1.65, 14.1], [8.686, 2.982, 12.718], [9.164, 5.048, 16.788], [10.388, 0.584, 16.634], [3.417, 8.9, 16.268], [1.479, 7.836, 15.867], [4.885, 2.099, 20.491], [10.365, 7.512, 19.05], [4.802, 9.204, 14.409], [2.745, 2.083, 14.651], [1.698, 1.606, 17.217], [1.758, 2.36, 12.871], [8.959, 9.722, 13.621], [10.352, 0.454, 18.946], [10.392, 3.878, 18.78], [4.752, 2.404, 14.495], [8.908, 3.275, 15.448], [2.83, 8.783, 13.303]]}, "structure_after_r2SCAN": {"cell_angstrom": [10.5, 10.5, 30.0], "elements": "O O O Si O O Si O O Si Si Si O O Si Si O Si O Si O Si Si Si O O Si O Si O O O Si Si O O Si O O Si O O Si O O O O O O O O O O Si O Si Si O O Si O O O O O O O O Si O O O O Hf Hf O O O O O O O O Hf Hf O O Hf O O O Hf O O O O Hf Hf O O O O Hf O Hf O O O Hf O Hf Hf O O O O O Hf Hf Hf O O O Hf Hf O O Hf O Hf O O O Hf O Hf O O O O Hf O Hf O Bi O O O La Bi O Bi O O La O O Bi Bi O O Bi O O", "tags": "01101111001111000100001000001101110101111011110100001100111001111000101021211221222121121211111111222211122221221211122112212211122222112112221111111111111111111111", "positions_angstrom": [[9.99, 1.163, 5.499], [6.83, 0.707, 11.248], [7.909, 6.116, 15.207], [6.334, 0.602, 7.289], [10.471, 8.415, 9.417], [7.339, 6.854, 12.663], [9.081, 3.811, 11.397], [0.792, 9.364, 11.706], [8.33, 4.993, 7.991], [7.31, 4.896, 9.255], [10.172, 1.928, 9.399], [4.482, 8.629, 10.106], [8.597, 1.654, 9.429], [1.128, 4.348, 13.03], [10.016, 8.405, 7.879], [2.273, 7.023, 7.109], [2.165, 5.665, 6.211], [6.396, 6.511, 11.406], [5.89, 4.426, 8.575], [10.462, 2.546, 6.288], [2.137, 4.033, 8.28], [7.879, 7.685, 6.065], [4.576, 3.956, 11.356], [8.198, 4.75, 6.374], [9.816, 9.944, 7.378], [5.176, 10.099, 6.737], [4.969, 8.501, 6.959], [7.59, 0.715, 6.27], [9.048, 2.167, 14.057], [7.17, 6.335, 9.98], [8.616, 7.689, 7.503], [9.599, 5.297, 11.777], [0.719, 5.468, 11.956], [10.448, 9.696, 10.389], [2.608, 6.528, 8.634], [5.724, 5.053, 11.698], [9.007, 10.452, 6.053], [1.235, 6.942, 12.378], [3.71, 4.71, 10.238], [7.773, 0.418, 9.995], [4.796, 0.852, 12.89], [3.49, 7.952, 6.514], [2.047, 8.316, 11.996], [8.845, 9.877, 10.637], [10.317, 3.036, 10.582], [5.377, 6.983, 14.472], [8.546, 9.016, 5.302], [7.836, 3.888, 10.382], [6.987, 0.029, 8.654], [0.841, 7.789, 7.158], [8.214, 6.169, 5.532], [1.482, 3.083, 5.927], [2.954, 8.269, 10.612], [6.961, 7.017, 14.291], [6.249, 7.796, 6.221], [5.566, 3.624, 7.176], [2.422, 5.14, 9.42], [7.287, 8.647, 14.547], [0.517, 0.606, 9.827], [2.477, 4.132, 6.695], [10.492, 2.224, 7.871], [8.081, 0.857, 14.248], [5.419, 7.801, 11.152], [4.598, 10.251, 10.409], [4.99, 2.471, 10.753], [5.664, 2.043, 7.489], [4.088, 3.887, 6.548], [4.992, 8.235, 8.547], [5.228, 0.964, 11.332], [6.736, 4.058, 6.128], [1.216, 5.275, 10.432], [9.41, 3.754, 5.944], [3.411, 0.516, 22.584], [8.845, 0.53, 20.422], [1.999, 5.773, 23.069], [0.703, 6.091, 17.032], [2.276, 9.222, 20.953], [8.62, 2.275, 24.548], [8.622, 9.27, 24.55], [2.285, 5.779, 20.871], [0.884, 0.524, 22.784], [6.135, 4.025, 22.784], [0.562, 9.274, 24.596], [6.205, 5.851, 19.392], [9.915, 0.523, 24.176], [2.278, 4.034, 18.972], [1.179, 9.481, 17.247], [2.0, 9.273, 23.069], [4.808, 5.788, 20.855], [8.62, 5.775, 24.551], [10.253, 9.204, 15.164], [8.934, 4.036, 20.372], [4.839, 9.259, 20.811], [5.047, 4.251, 18.88], [7.528, 5.759, 20.948], [7.511, 2.362, 20.716], [3.632, 7.492, 20.482], [3.197, 0.198, 17.176], [8.663, 7.518, 22.591], [3.37, 9.271, 24.542], [8.663, 0.519, 22.593], [0.561, 2.274, 24.597], [0.948, 9.2, 19.356], [5.025, 7.484, 18.934], [1.023, 5.821, 19.099], [6.136, 0.526, 22.783], [3.41, 4.02, 22.586], [0.882, 4.023, 22.781], [4.663, 7.523, 24.17], [10.056, 5.726, 20.579], [7.251, 9.274, 23.076], [1.998, 2.274, 23.068], [4.6, 0.832, 15.904], [5.809, 2.274, 24.597], [7.518, 7.53, 18.978], [7.491, 9.236, 20.957], [10.05, 2.281, 20.607], [4.663, 0.522, 24.169], [9.915, 4.023, 24.175], [1.081, 2.323, 19.198], [2.294, 2.289, 20.907], [0.885, 7.523, 22.783], [6.136, 7.525, 22.785], [3.658, 4.05, 20.438], [4.663, 4.023, 24.17], [5.81, 5.773, 24.598], [7.694, 4.423, 18.708], [3.7, 0.449, 20.531], [7.478, 0.272, 18.925], [7.25, 2.274, 23.075], [3.368, 2.272, 24.539], [3.37, 5.775, 24.54], [0.563, 5.772, 24.595], [9.915, 7.522, 24.175], [2.289, 0.462, 19.124], [8.901, 7.524, 20.477], [3.412, 7.519, 22.584], [4.721, 10.543, 18.584], [9.992, 9.337, 20.768], [8.66, 4.022, 22.593], [7.25, 5.774, 23.077], [5.81, 9.276, 24.597], [6.228, 9.171, 19.332], [2.268, 7.546, 18.979], [6.268, 2.347, 18.856], [3.785, 3.627, 12.7], [0.03, 1.507, 13.856], [8.633, 2.973, 12.691], [9.13, 4.918, 16.665], [10.283, 0.568, 16.566], [3.394, 8.96, 16.233], [1.459, 7.836, 15.835], [4.775, 2.176, 20.392], [10.261, 7.591, 18.981], [4.797, 9.223, 14.418], [2.676, 2.117, 14.589], [1.555, 1.657, 17.115], [1.757, 2.346, 12.773], [8.922, 9.536, 13.572], [10.231, 0.513, 18.839], [10.285, 3.955, 18.706], [4.684, 2.453, 14.472], [8.992, 3.05, 15.395], [2.849, 8.802, 13.263]]}, "run_times": ["melt and quench of 2 cells with the learned potential PET-MAD, 64 runs (164 atoms): 2,636 to 8,797 s each on 4 vCPUs (AMD EPYC, Intel Xeon).", "r²SCAN relaxation, 127 runs (164 atoms): 116 to 1,249 s each on 16 vCPUs (AMD EPYC, Intel Xeon).", "HSE06 single point, 4 runs (164 atoms): 659 to 1,110 s each on 16 vCPUs (Intel Xeon)."]}